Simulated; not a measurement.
{"formula": "Ba3LaSn2O9", "space_group": "P-3m1", "property": "orbital make-up of the electronic states", "method": {"name": "r²SCAN, with Löwdin's projections of the states", "program": "our DFT code", "known_error": "In our tests on 61 crystals, our DFT code and VASP agreed within 0.05 eV on a centre and 1 point on a share nine times in ten, but another choice of orbitals often changes a share by 10 to 60% of itself, and typically moves a centre by 0.1 eV, or by 0.3 for an early metal's d and 0.7 for a metal's p."}, "notes": ["Our DFT code projects the states on free atoms' orbitals, made orthogonal by Löwdin's method, and our own script averages over energy, so counts and shares are approximate.", "A shell's centre is the mean energy of the middle 80% of its filled states, over all its element's atoms, and its marks are the means around their 10% and 90% points. Its count includes its share of the bonds, so a formally empty shell has one too.", "What a shell has below the lowest energy that is counted, as in the 2s bands of N, O and F, is left out, so its count can be short.", "Energies are from the Fermi level, and states are counted down to −12 eV, or −17 for Ba 5p and Sn 5s. A shell may have gaps between its marks, so its centre is a mean and needn't be a level. Weight in a distant band can pull a mark far out, and the centre too.", "Densities of states are of both spins, and are converged to about 5%, except beside narrow peaks and in dips. Those at the Fermi level are averaged over about 0.1 eV, so beside a steep edge they take in its tail.", "The rest of the states lies in shells that aren't named, such as most elements' outer s, or in no orbital, as between the atoms. Most metals' empty p shells aren't projected on, so their neighbours' counts and shares take in part of that weight.", "The empty d shell of Ba is projected on for the shares, and not for the counts.", "The d shells of Ba and La are wide enough to take in part of the neighbours' states, so their weight in the filled states and at the Fermi level can be too high.", "The f shell of La is empty in the free atom, so its count is mixed in from other states, and its weight in the filled states and at the Fermi level depends much on the projection.", "These states are calculated without spin–orbit coupling, which would split Ba 5p and Sn 5p.", "The remaining notes are on the crystal's structure and ground state.", "r²SCAN can give a metal moments that are too large, or that the real one lacks, and can choose the wrong order."], "caution": "The crystal's structure or ground state is in some doubt; see the notes after the results.", "structure": {"cell": {"a": 6.044, "c": 7.544}, "sites": [["Ba", "1a", 0, 0, 0], ["Ba", "2d", "1/3", "2/3", 0.3191], ["La", "1b", 0, 0, 0.5], ["Sn", "2d", "1/3", "2/3", 0.8436], ["O", "3e", 0.5, 0, 0], ["O", "6i", 0.1751, 0.8249, 0.6892]], "relaxed_in": "r²SCAN", "starting_structure": "a calculated one from the Alexandria database"}, "values": {"filled_shells": {"Ba 5p": {"electrons_per_atom": 5.9, "centre_eV": -10.88, "lower_mark_eV": -11.1, "upper_mark_eV": -10.5}, "La 5d": {"electrons_per_atom": 1.4, "centre_eV": -2.14, "lower_mark_eV": -6.1, "upper_mark_eV": -0.9}, "La 4f": {"electrons_per_atom": 0.3, "centre_eV": -1.07, "lower_mark_eV": -2.9, "upper_mark_eV": -0.3}, "Sn 5s": {"electrons_per_atom": 0.6, "centre_eV": -5.89, "lower_mark_eV": -8.4, "upper_mark_eV": -3.9}, "Sn 5p": {"electrons_per_atom": 0.9, "centre_eV": -3.25, "lower_mark_eV": -5.4, "upper_mark_eV": -1.7}, "O 2p": {"electrons_per_atom": 5.0, "centre_eV": -1.46, "lower_mark_eV": -3.8, "upper_mark_eV": -0.4}}, "states_at_the_fermi_level_per_eV_per_atom": 0.51, "mean_states_per_eV_per_atom_in_ranges_from_the_fermi_level": {"−1.5 to 0 eV": 1.22, "−0.3 to 0 eV": 0.87, "0 to 0.3 eV": 0.22, "0 to 1.5 eV": 0.044}, "shares_at_the_fermi_level_percent": {"O 2p": 94, "Ba 5d": 1, "the rest": 4}, "states_at_the_fermi_level_per_eV_per_atom_of_its_element": {"Ba 5d": 0.035, "La 5d": 0.006, "La 4f": 0.024, "Sn 5s": 0.001, "Sn 5p": 0.004, "O 2p": 0.8}}, "ground_state": {"method": "r²SCAN", "program": "our DFT code", "energy_above_hull_meV_per_atom": 93, "magnetic_order": "ferromagnetic", "kind_of_order_is_decided_in_this_method": false}, "notes_on_the_results": {"notes": ["Within 1.5 eV of the Fermi level the density of states, per eV and atom and averaged over about 0.1 eV, is highest (1.39) at the lower end of that range. Within 1.5 eV of the Fermi level it is lowest (0.000) at the upper end of that range.", "The remaining notes are on the crystal's structure and ground state.", "The magnetic order is undecided, since a rougher run with opposed spins, which are slight within the atomic spheres, ended near or below parallel spins and wasn't followed up.", "The ground state's Fermi level lies about 0.1 eV below a gap of about 3.4 eV, with 1 hole between them for every 15 atoms. The crystal's carriers and moments are those of holes in its anions' p bands. A functional without exact exchange spreads such holes too far, and so can a hybrid on the same symmetric structure. A real crystal would probably trap them, on single anions or in bonds between two, and not be a magnetic metal."]}, "run_times": {"this_property": ["Our DFT code, r²SCAN single point with density of states, 2 runs (15 atoms, 245 k-points, 1,521-point k-mesh for the density of states, spin-polarised): 66 to 67 s each on 16 vCPUs (AMD EPYC).", "Of these, the runs added for the analysis of the shells (methods run: r²SCAN) used 18 vCPU-minutes.", "Of these, the runs added for the analysis of the Fermi level (methods run: r²SCAN) used 18 vCPU-minutes.", "A calculation may also rest on runs that weren't added for it."]}}